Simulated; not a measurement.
{"formula": "MnSc2Se4", "space_group": "Fd-3m", "property": "magnetic ground state among collinear orders", "method": {"name": "r²SCAN", "program": "dft", "known_error": "On insulators without a U in our tests, it told rightly whether a magnet has a net moment or is an antiferromagnet in 124 of 135, missed measured ordered moments by 0.4 μB on average, and gave an order to 9 of 22 that really have none."}, "notes": ["The moments are spins alone, and a site's is that within a sphere whose radius is about 0.4 of its atom's shortest bond."], "caution": "Some of these results are doubtful; see the notes after them.", "structure": {"origin_choice": 2, "cell": {"a": 11.119}, "sites": [["Mn", "8a", 0.125, 0.125, 0.125], ["Sc", "16d", 0.5, 0.5, 0.5], ["Se", "32e", 0.2565, 0.2565, 0.2565]], "relaxed_in": "r²SCAN", "starting_structure": "a calculated one from the Materials Project"}, "values": {"magnetic_order": "antiferromagnetic", "kind_of_order_is_decided_in_this_method": true, "net_moment_μB_per_formula_unit": 0.0, "site_moments_μB": {"Mn": [4.3, -4.3]}, "list_of_orders": [{"order": "the ground state's order (spins opposed in half of the Mn–Mn pairs at 4.81 Å)", "energy_meV_per_magnetic_atom": -5.5}, {"order": "spins opposed in 1/4 of the Mn–Mn pairs at 4.81 Å", "energy_meV_per_magnetic_atom": -5.2}, {"order": "spins opposed in 3/4 of the Mn–Mn pairs at 4.81 Å", "energy_meV_per_magnetic_atom": -3.3}, {"order": "spins opposed in all of the Mn–Mn pairs at 4.81 Å", "energy_meV_per_magnetic_atom": -1.3}, {"order": "parallel spins", "energy_meV_per_magnetic_atom": 0}]}, "measured": ["The measured magnetic order is antiferromagnetic, helical, with k = (3/4, 3/4, 0), at 1.25 K, by neutron diffraction, on a powder (Guratinder et al., arXiv:2204.00677, 2022).", "A real order can be non-collinear, or repeat over a longer distance than any of the few arrangements that are calculated.", "Measured: saturation moment per atom 0.6786 μB (single crystal, in a saturating field, 0.5 K, pulsed-field magnetization to 23 T)."], "ground_state": {"method": "r²SCAN", "program": "dft", "energy_above_hull_meV_per_atom": 0}, "notes_on_the_results": {"notes": ["By their coarse meshes of k-points, the list's energies can be several meV off.", "Spins are opposed in half of the Mn–Mn pairs at 4.81 Å. The spins form alternating (110) layers, 3.9 Å apart.", "This is the lowest state found from five collinear starts. The list's distances and energies, per Mn, are from rougher runs with fewer k-points, on the structure relaxed from parallel spins. With the full k-points, and relaxed only where that promised a gain, this state lies 5.1 meV per Mn below parallel spins.", "Without a U, the gap in r²SCAN of a compound with moments on an open d shell can be several times too narrow."]}}